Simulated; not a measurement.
{"formula": "Cr3Rh4", "space_group": "C2/m", "property": "relaxed structure and formation energy", "method": {"name": "r²SCAN", "program": "dft", "known_error": "On magnetic metals in our tests, it missed measured formation enthalpies by 0.08 eV per atom and volumes by 2% on average. Its competing phases and elements may have used any of our builds. Put on one zero, their energies agreed within 0.13 meV per atom in nine of ten, but about one magnetic run in fifty ended in another state."}, "notes": ["A learned potential took the relaxation's first steps, and DFT finished it. No distortion of lower symmetry was looked for, except any that an order of spins or orbitals brings, so the crystal may be unstable against one.", "The hull is built from a list of measured and predicted phases of these elements, in the same method. Most of those were relaxed by a learned potential and then loosely by DFT, which in a few left the potential's cell as it was.", "In our tests the cohesive energies of 22 transition metals missed by 0.4 eV per atom on average, and a compound carries its elements' errors in proportion.", "The states at the Fermi level are averaged over about 0.1 eV.", "A label such as Cr1 counts that element's sites, in the structure's order.", "The formation energy is relative to antiferromagnetic bcc Cr and fcc Rh.", "Our list of phases has no other structure of this formula, so none was compared.", "r²SCAN puts the magnetic metals Cr, Fe and Co too low in energy beside many of their compounds, so one that has been made can seem unstable, most of all where that element is among its competing phases. In our tests, the formation energies of CoSb, Co₂P, Zr₂Co, HfCo₂, FeGe, FeSi and Cr₃Si lay about 0.1 to 0.2 eV per atom above measured ones, but those of Pt's alloys with Cr or Fe (CrPt₃, FePt, FePt₃ and Fe₃Pt) lay about as far below.", "r²SCAN can give a metal moments that are too large, or that the real one lacks, and can choose the wrong order.", "r²SCAN's large moments on Cr made several metals' volumes over 5% too large in our tests."], "structure": {"cell": {"a": 8.475, "b": 3.817, "c": 5.984, "beta": 99.41}, "sites": [["Cr", "2a", 0, 0, 0], ["Cr", "4i", 0.2903, 0, 0.8449], ["Rh", "4i", 0.1398, 0, 0.4217], ["Rh", "4i", 0.4203, 0, 0.2747]], "relaxed_in": "r²SCAN", "before_relaxation": {"source": "a calculated one from the Alexandria database", "space_group": "C2/m", "cell": {"a": 8.457, "b": 3.766, "c": 6.009, "beta": 98.92}, "sites": [["Cr", "2a", 0, 0, 0], ["Cr", "4i", 0.2906, 0, 0.8489], ["Rh", "4i", 0.1415, 0, 0.4189], ["Rh", "4i", 0.4206, 0, 0.2646]]}}, "values": {"formation_energy_eV_per_atom": -0.063, "energy_above_hull_meV_per_atom": 88, "cohesive_energy_eV_per_atom": 4.67, "band_gap_eV": 0.0, "states_at_fermi_level_per_eV_per_atom": 0.87, "unenhanced_sommerfeld_coefficient_mJ_per_K2_per_mol_of_atoms": 2.04, "density_g_per_cm3": 9.87, "volume_Å3_per_atom": 13.64, "magnetic_order": "ferrimagnetic", "kind_of_order_is_decided_in_this_method": true, "net_moment_μB_per_formula_unit": 2.03, "dimensions_of_bonding": 3, "is_polar": false, "nearest_neighbours_Å": {"Cr–Rh": 2.61}, "neighbours": {"Cr1": "6 Rh (2 at 2.61 and 4 at 2.68 Å) and 6 Cr (4 at 2.67 and 2 at 2.77 Å) [cuboctahedron]", "Cr2": "7 Rh at 2.62 to 2.67 Å and 5 Cr (2 at 2.67, 1 at 2.77 and 2 at 2.82 Å) [cuboctahedron]", "Rh1": "4 Cr (1 at 2.61, 2 at 2.62 and 1 at 2.64 Å) and 8 Rh at 2.67 to 2.74 Å [cuboctahedron]", "Rh2": "6 Cr (3 at 2.63, 1 at 2.67 and 2 at 2.68 Å) and 6 Rh at 2.67 to 2.81 Å [cuboctahedron]"}, "lowest_mixture_of_other_formulas": [{"formula": "CrRh", "space_group": "P4/mmm", "share_of_atoms": 0.714, "formation_energy_eV_per_atom": -0.15, "structure_is_by_analogy": true}, {"formula": "CrRh3", "space_group": "Pm-3m", "share_of_atoms": 0.286, "formation_energy_eV_per_atom": -0.155, "structure_is_from": "the Materials Project"}], "energy_above_that_mixture_meV_per_atom": 88}, "run_times": {"relaxation_and_ground_state": ["The learned potential PET-OMat, first guess at the structure, which DFT may not use (7 atoms): 10 s on 4 vCPUs (Intel Xeon).", "r²SCAN single point (7 atoms, 96 k-points, spin-polarised): 90 s on 4 vCPUs (AMD EPYC 9R45).", "r²SCAN relaxation (7 atoms, 400 k-points, spin-polarised, 7 steps): 23 s on 16 vCPUs (AMD EPYC).", "r²SCAN single point (7 atoms, 480 k-points, light settings): 13 s on 4 vCPUs (Intel Xeon).", "r²SCAN single point, 17 runs (spin-polarised): from 8 s (7 atoms, 480 k-points, light settings) to 74 s (14 atoms, 504 k-points) on 16 vCPUs, summing to 5.7 min.", "r²SCAN single point (7 atoms, 960 k-points, spin-polarised): 56 s on 4 vCPUs (Intel Xeon Platinum 8488C).", "r²SCAN relaxation, 2 runs (14 atoms, 240 k-points, spin-polarised, 7 steps): 21 s each on 16 vCPUs (AMD EPYC).", "r²SCAN single point with band energies (7 atoms, 960 k-points, bands at 614 k-points, spin-polarised): 32 s on 16 vCPUs (AMD EPYC).", "Together these used 2.1 vCPU-hours."]}}